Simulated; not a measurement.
{"formula": "Sc3Al", "space_group": "P6_3/mmc", "property": "relaxed structure and formation energy", "method": {"name": "r²SCAN", "program": "dft", "known_error": "On alloys and other crystals with few anions or none in our tests, it missed measured formation enthalpies by 0.05 eV per atom and volumes by 1.5% on average. Its competing phases and elements may have used any of our builds. Put on one zero, their energies agreed within 0.13 meV per atom in nine of ten, but about one magnetic run in fifty ended in another state."}, "notes": ["A learned potential took the relaxation's first steps, and DFT finished it. No distortion of lower symmetry was looked for, except any that an order of spins or orbitals brings, so the crystal may be unstable against one.", "The hull is built from a list of measured and predicted phases of these elements, in the same method. Most of those were relaxed by a learned potential and then loosely by DFT, which in a few left the potential's cell as it was.", "In our tests the cohesive energies of 22 transition metals missed by 0.4 eV per atom on average, and a compound carries its elements' errors in proportion.", "The states at the Fermi level are averaged over about 0.1 eV.", "A label such as Sc1 counts that element's sites, in the structure's order.", "The formation energy is relative to hcp Sc (ferromagnetic in r²SCAN, unlike the real metal; the moments lower that metal by about 40 meV per Sc atom) and fcc Al.", "r²SCAN can give a metal moments that are too large, or that the real one lacks, and can choose the wrong order."], "structure": {"cell": {"a": 6.29, "c": 10.204}, "sites": [["Sc", "6g", 0.5, 0, 0], ["Sc", "6h", 0.8376, 0.6752, 0.25], ["Al", "2a", 0, 0, 0], ["Al", "2c", "1/3", "2/3", 0.25]], "relaxed_in": "r²SCAN", "before_relaxation": {"source": "a calculated one from the Alexandria database", "space_group": "P6_3/mmc", "cell": {"a": 6.276, "c": 10.182}, "sites": [["Sc", "6g", 0.5, 0, 0], ["Sc", "6h", 0.8372, 0.6744, 0.25], ["Al", "2a", 0, 0, 0], ["Al", "2c", "1/3", "2/3", 0.25]]}}, "values": {"formation_energy_eV_per_atom": -0.277, "energy_above_hull_meV_per_atom": 18, "cohesive_energy_eV_per_atom": 4.2, "band_gap_eV": 0.0, "states_at_fermi_level_per_eV_per_atom": 0.88, "unenhanced_sommerfeld_coefficient_mJ_per_K2_per_mol_of_atoms": 2.09, "density_g_per_cm3": 3.07, "volume_Å3_per_atom": 21.85, "magnetic_order": "ferromagnetic", "kind_of_order_is_decided_in_this_method": true, "net_moment_μB_per_formula_unit": 1.55, "dimensions_of_bonding": 3, "is_polar": false, "nearest_neighbours_Å": {"Sc–Sc": 3.06, "Sc–Al": 3.1}, "neighbours": {"Sc1": "4 Al (2 at 3.13 and 2 at 3.15 Å) and 8 Sc at 3.15 Å [cuboctahedron]", "Sc2": "8 Sc (2 at 3.06, 4 at 3.15 and 2 at 3.23 Å) and 4 Al (2 at 3.10 and 2 at 3.15 Å) [anticuboctahedron]", "Al1": "12 Sc (6 at 3.10 and 6 at 3.15 Å) [cuboctahedron]", "Al2": "12 Sc (6 at 3.13 and 6 at 3.15 Å) [anticuboctahedron]"}, "lowest_mixture_of_other_formulas": [{"formula": "Sc2Al", "space_group": "P6_3/mmc", "share_of_atoms": 0.75, "formation_energy_eV_per_atom": -0.376, "structure_is_from": "the Materials Project"}, {"formula": "Sc", "share_of_atoms": 0.25}], "energy_above_that_mixture_meV_per_atom": 5}, "notes_on_the_results": {"notes": ["The crystal lies 18 meV per atom above another structure of this formula, one from the Materials Project in space group P6_3/mmc too but with its atoms arranged differently. That structure has a formation energy of −0.295 eV per atom and 21.8 Å³ per atom, and is listed with 8 atoms in its primitive cell. On its own mesh of k-points, that structure's gap is zero in r²SCAN."]}, "run_times": {"relaxation_and_ground_state": ["The learned potential PET-MAD, first guess at the structure, which DFT may not use (16 atoms): 13 s on 4 vCPUs (AMD EPYC).", "r²SCAN single point, 2 runs (16 atoms): 42 s (196 k-points, light settings) and 54 s (48 k-points, spin-polarised) on 4 vCPUs (Intel Xeon).", "r²SCAN single point, 9 runs (spin-polarised): from 8 s (16 atoms, 192 k-points, light settings) to 77 s (32 atoms, 96 k-points, light settings) on 16 vCPUs (AMD EPYC), summing to 4.5 min.", "r²SCAN relaxation, 4 runs (16 atoms, spin-polarised): from 18 s (144 k-points, 5 steps) to 50 s (320 k-points, 2 steps) on 16 vCPUs, summing to 2.2 min.", "r²SCAN single point (16 atoms, 196 k-points, spin-polarised, light settings): 16 s on 16 vCPUs (AMD EPYC).", "r²SCAN single point with band energies (16 atoms, 320 k-points, bands at 88 k-points, spin-polarised): 30 s on 16 vCPUs (AMD EPYC).", "Together these used 2.1 vCPU-hours."]}}